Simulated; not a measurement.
{"formula": "Ge3Se2S", "space_group": "C2/m", "property": "lattice thermal conductivity", "of": {"temperature_K": 300}, "method": {"name": "harmonic phonons by finite displacements in r²SCAN", "program": "Our DFT code for the forces and phonopy 4.13 for the interpolation, with our own scripts for the force constants and sums", "known_error": "In our tests of r²SCAN, 11 of 136 crystals with a measured structure had an imaginary mode, and in 7 crystals whose lowest mode was at 20i to 73i cm⁻¹, VASP's lay within 9 cm⁻¹ of it."}, "notes": ["The electrons are smeared by 0.15 eV, which weakens any anomaly that comes from the Fermi surface.", "In a metal an imaginary mode can depend on the functional: in our test on a compound without moments, one of about 70i cm⁻¹ in r²SCAN was a real 75 in PBEsol.", "The k-points can move a metal's low modes far: in our tests a denser mesh raised one by half in one metal, and made a large imaginary one real in another."], "caution": "Some of these results are doubtful; see the notes after them.", "structure": {"cell": {"a": 6.788, "b": 11.805, "c": 6.798, "beta": 109.53}, "sites": [["Ge", "4i", 0.2469, 0, 0.7544], ["Ge", "8j", 0.2504, 0.1699, 0.2622], ["Se", "2a", 0, 0, 0], ["Se", "2d", 0, 0.5, 0.5], ["Se", "4g", 0, 0.3372, 0], ["S", "4h", 0, 0.172, 0.5]], "relaxed_in": "r²SCAN", "starting_structure": "a calculated one from the Alexandria database"}, "values": {"conductivity_W_per_m_K": null}, "ground_state": {"method": "r²SCAN", "program": "our DFT code", "energy_above_hull_meV_per_atom": 128, "magnetic_order": "none"}, "notes_on_the_results": {"notes": ["No conductivity was calculated, since the Boltzmann equation needs every phonon to be real.", "The imaginary modes weren't calculated again with more k-points, although too few can make one where the bands are steep.", "There are imaginary modes at 6 of the 6 wavevectors that were calculated. The lowest calculated mode is 129i cm⁻¹ at Γ. It has 45% of its kinetic energy on Ge, 31% on Se and 24% on S, and moves the atoms mostly along a. S moves furthest. So the crystal, as calculated, would distort at 0 K, unless zero-point motion prevents it. Heat can make such a structure stable, which harmonic phonons can't show.", "The remaining notes are on the crystal's structure and ground state.", "The ground state's bands, in r²SCAN, touch or overlap only slightly, and that functional can close a real gap."]}, "run_times": {"this_property": ["Our DFT code, r²SCAN single point, 99 runs: from 29 s (12 atoms, 256 k-points) to 93 s (24 atoms, 128 k-points) on 16 vCPUs (AMD EPYC), summing to 1.7 h.", "phonopy, phonon spectrum and thermal properties from given force constants (12 atoms): 2 s on 4 vCPUs (Intel Xeon).", "phonopy, phonon density of states from given force constants (12 atoms): 1 s on 4 vCPUs (Intel Xeon).", "Together these used 27 vCPU-hours."]}}